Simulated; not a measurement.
{"formula": "KErIn2I6", "space_group": "R3", "property": "band gap", "method": {"name": "HSE06, without phonons or spin–orbit coupling, but for the values that name the coupling", "program": "our DFT code", "known_error": "In our tests on six semiconductors with 4f electrons in the core, HSE06's gap was narrower than the measured one, mostly an edge of absorption, by 0.35 eV on average and by up to 0.6."}, "notes": ["Real 4f levels can lie within the gap, and absorb light below it.", "Coordinates of k are in the reciprocal axes of the conventional cell.", "The remaining notes are on the crystal's structure and ground state.", "Er is calculated as trivalent, with its 4f electrons held in the core, so their moment and levels are left out. Its PAW file is pslibrary's, regenerated with an added f projector that was set by agreement with VASP.", "The ground state's values with spin–orbit coupling are our DFT code's without it, plus the changes that VASP finds in r²SCAN, since our DFT code can't add it with our PAW files that hold 4f electrons in the core."], "values": {"band_gap_eV": 3.38, "gap_type": "indirect", "valence_top_at": "Γ", "conduction_bottom_at": "zone-boundary point k = (0.5, 0, 0.5)", "least_direct_gap_eV": 3.48, "least_direct_gap_at": "Γ", "band_gap_with_spin_orbit_eV": 3.3, "least_direct_gap_with_spin_orbit_eV": 3.39}, "structure": {"cell": {"a": 8.57, "c": 20.728}, "sites": [["K", "3a", 0, 0, 0], ["Er", "3a", 0, 0, 0.4878], ["In", "3a", 0, 0, 0.2792], ["In", "3a", 0, 0, 0.7969], ["I", "9b", 0.0209, 0.4024, 0.233], ["I", "9b", 0.0585, 0.672, 0.0653]], "relaxed_in": "r²SCAN+rVV10", "starting_structure": "a calculated one from the Alexandria database"}, "ground_state": {"method": "r²SCAN+rVV10", "program": "our DFT code", "energy_above_hull_meV_per_atom": 53, "band_gap_eV": 2.93, "band_gap_with_spin_orbit_eV": 2.85, "magnetic_order_without_4f_moments": "none"}, "notes_on_the_results": {"notes": ["The gap with spin–orbit coupling is HSE06's, less the 0.08 eV that the coupling takes from the gap in VASP's r²SCAN on this structure. That is only an estimate. The least direct gap with it is estimated in the same way. The coupling can't be added in our DFT code, since our PAW files with 4f electrons in the core are only scalar-relativistic."]}, "run_times": {"this_property": ["Our DFT code, HSE06 single point with band energies (10 atoms, 3×3×3 k-mesh, bands at 5 k-points): 3.0 min on 16 vCPUs (Intel Xeon)."]}}